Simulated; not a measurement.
{"subject": "A step of wet etching: the Si–F bond of Si(SiH₃)₃–F, attacked in water by water, helped by F⁻, with 3 further water molecules", "context": "The cluster is a free molecule that stands for one site of silicon after a halogen's etch, with no lattice to hold it. The etchant is met in ammonium fluoride. Clusters and etchants are crossed systematically, so this needn't be a workable etch, and one step's rate isn't a film's etch rate.", "cluster_smiles": "[SiH3][Si:1]([SiH3])([SiH3])[F:2]", "etchant_smiles": "[OH2:3].[F-]", "numbered_atoms": "1 is the centre, 2 leaves it, and 3 or an atom like it attacks. Protons on N, O, S and halogens are free to move, so the names are of the starting forms.", "total_charge": -1, "method": {"search": "A learned potential (OrbMol-v2), with a correction for the solvent that we fitted to DFT, searched at random for the complexes, intermediates and saddles, with protons passing directly or by way of the other molecules. It kept only paths on which the named etchant breaks the named bond, though a water may bind the centre too, and which leave the cluster's other bonds whole. So an attack by another of the molecules, on another bond or on a capping group may be faster. Most of that search ran on a quicker network that we taught to copy the potential, which then refined the lowest. All structures are closed shells, so no path by way of radicals, or of the solid's own electrons and holes, was searched.", "structures_and_vibrations": "B3LYP-D4 in PySCF, in a C-PCM continuum of water with SMD's radii (but at least 2 Å for metals), then converged the lowest candidates, followed each saddle downhill to both its ends by relaxations in short steps, and gave the vibrations, by differences of its forces. Its basis is def2-SVP on H to F, and def2-TZVP on heavier atoms without the main groups' f functions, with diffuse functions on N, chalcogens and halogens. Every structure, vibration and energy here is from DFT or beyond. ", "energies": "Final energies are single points by PySCF, in the def2-TZVPD basis with density fitting, in SMD's continuum of water at 25 °C, with SMD18's radii for Br and I and at least 2 Å for each metal. Elements past Kr have def2's scalar-relativistic core potentials, and there is no other relativity, no spin–orbit coupling and no counterpoise correction. The second continuum is C-PCM, with 1.2 times the van der Waals radii (1.32 Å for H, and at least 2.4 Å for metals) and no surface tensions. The values in a vacuum are on the same structures. There most ions with two or more negative charges don't bind their last electrons, which only the basis holds in. CCSD(T) is a composite estimate of its basis limit in a vacuum, with ωB97M-V's solvation energy added: Hartree–Fock in quadruple zeta, MP2's correlation extrapolated from triple and quadruple zeta (both by PySCF), and Psi4's DLPNO-CCSD(T) less its local MP2 in triple zeta, with its normal cut-offs, but for a tight one on pairs and looser ones on triples. The bases are jun-cc-pV(n+d)Z for H, B to F and Al to Cl, cc-pwCVnZ for the d block, and aug-cc-pwCVnZ less its highest diffuse shell for the heavier p block, with core potentials from Cu on. The d block's outer cores and the heavier p block's d shells are correlated, and other cores are frozen. On 14 small reactions of ours, the local approximation was 0.014 eV (0.6% of their mean size) from canonical CCSD(T) on average, and at most 0.04 eV (3%), and bound every complex a little too weakly.", "charges_and_bond_orders": "Charges, Wiberg's bond orders (both in intrinsic atomic orbitals) and frontier levels are ωB97M-V's in SMD. Atoms are numbered by their lines in that point's own structure, and angles are in degrees.", "free_energies": "A free energy adds to each method's energy the zero-point and thermal terms of a rigid rotor and harmonic oscillator, with Grimme's free-rotor entropy for soft modes, at 1 mol/L. Each state is the lowest arrangement that was found for it, with no symmetry number or entropy of conformers, so values are for one bond. Changes of conformer and of hydrogen bonds, the moves of protons away from an intermediate's centre or within the reactants' and products' complexes, and a metal's uptake of water are all taken to be fast.", "barriers_and_rates": "The barrier is the largest rise in free energy along the path, from the separate reactants, their complex, or any intermediate that is reached before that rise's top. B3LYP-D4, with estimated thermal terms, judges which minima off the path are so reached. But where such a minimum seemed deep enough to raise the barrier, and its way in lay within about 30 kJ/mol of that top, ωB97M-V at 25 °C settles it for all methods. Every method's barrier is along the path that is lowest by ωB97M-V, which needn't be its own lowest. Rates are Eyring's, with no tunnelling or recrossing. The continuum is that of pure water at 25 °C at every temperature, which is a rough stand-in for a hot or concentrated bath, and its own entropy is counted in the energy. Bringing molecules together costs a gas's entropy here, so a barrier from the separate reactants probably grows too fast with temperature, by roughly 15 kJ/mol in 100 K, and these rates give no reliable activation energy."}, "known_errors": "These calculations missed their check against measurements, in every method. On 31 measured rates of molecules in water, ωB97M-V's barriers are 13 kJ/mol (17%) off on average, which is over a hundredfold in rate. It orders 49 of 53 clearly different pairs of molecules' rates rightly, but its differences are about as far off as the measured ones are large. Against 19 etch rates of Si, Ge and their compounds, each taken as one site's barrier, it's 27 kJ/mol (30%) off, and orders only 16 of 21 clear pairs rightly, so it doesn't predict selectivities. Its 22 activation energies are 30 kJ/mol (51%) too low on average. No molecule tested an oxidation, fluoride's attack on Si, or any bond of Si or Ge but Si–O, and nothing tested HfO₂, ZrO₂, a low-k film or any III–V compound but AlN. Water's own path also runs in such a bath, so a barrier above water's doesn't mean that this etchant slows the step. In our own tests, three new searches in place of the one, with an earlier and less thorough way of following them up, moved 102 barriers by 4 kJ/mol (6%) on average, 13 of them by over 10, and by at most 26. Converging and vibrating the structures again in a triple-zeta basis on every atom moved 21 smaller cases' barriers by 1.2 kJ/mol (1.4%) on average, and by at most 4. The forces leave out the grid's response. Adding it, on a finer grid, moved 34 structures' free energies by 0.3 kJ/mol on average (0.4% of a typical barrier), and by at most 3.", "separate_reactants": {"about": "The zero of every level is the cluster alone at 1 mol/L, and the etchant together with its waters at 1 mol/L, each in the continuum. The etchant's waters are arranged as in a further search, for forms with fewer hydrogen bonds, whose softer vibrations lower the free energy. ", "cluster": {"centre": "Si2", "centre's_charge": 0.55, "centre's_neighbours": [{"atoms": "Si2–F1", "group": "F, which leaves", "length_ang": 1.655, "bond_order": 0.59, "charge": -0.59, "hydrogen_bonds_accepted": 0}, {"atoms": "Si2–Si3", "group": "SiH₃", "length_ang": 2.353, "bond_order": 0.97, "charge": 0.38, "angle_from_the_leaving_atom": 108}, {"atoms": "Si2–Si4", "group": "SiH₃", "length_ang": 2.353, "bond_order": 0.97, "charge": 0.38, "angle_from_the_leaving_atom": 108}, {"atoms": "Si2–Si5", "group": "SiH₃", "length_ang": 2.353, "bond_order": 0.97, "charge": 0.38, "angle_from_the_leaving_atom": 108}], "highest_filled_eV": -9.659, "lowest_empty_eV": 0.557}, "etchant_with_its_waters": {"molecules": "F⁻ + 4 H₂O", "highest_filled_eV": -11.175, "imaginary_modes_counted_as_real_per_cm": ["52i", "10i"]}}, "mechanism": "associative: the centre takes a new group, and the bond breaks afterwards", "lowest_path_found": [{"point": "the reactants' complex", "molecules": "Si₄H₉F + F⁻ + 4 H₂O", "free_energy_at_25_C_kJ_per_mol": {"ωB97M-V": 39.9, "PBE0-D3(BJ)": 44.9, "r²SCAN-D4": 40.8, "LC-ωPBE-D3(BJ)": 45.0, "ωB97M-V in C-PCM": 34.0}, "energy_without_thermal_terms_by_ωB97M-V_kJ_per_mol": -38.4, "centre": "Si2", "centre's_charge": 0.55, "centre's_neighbours": [{"atoms": "Si2–F5", "group": "F, which leaves", "length_ang": 1.683, "bond_order": 0.53, "charge": -0.62, "hydrogen_bonds_accepted": 0}, {"atoms": "Si2–Si1", "group": "SiH₃", "length_ang": 2.348, "bond_order": 0.97, "charge": 0.38, "angle_from_the_leaving_atom": 104}, {"atoms": "Si2–Si3", "group": "SiH₃", "length_ang": 2.35, "bond_order": 0.97, "charge": 0.39, "angle_from_the_leaving_atom": 103}, {"atoms": "Si2–Si4", "group": "SiH₃", "length_ang": 2.349, "bond_order": 0.97, "charge": 0.39, "angle_from_the_leaving_atom": 103}]}, {"point": "saddle 1", "what": "Between the two ends of its descents, Si2–O9 forms, H21 moves from O9 to O6 and H25 moves from O6 to F7.", "unstable_mode_per_cm": "431i", "that_mode_mostly_changes": ["O9–H21", "F7–H25", "O6–H25", "O6–H21"], "free_energy_at_25_C_kJ_per_mol": {"PBE0-D3(BJ)": 65.5, "r²SCAN-D4": 58.9, "LC-ωPBE-D3(BJ)": 68.3, "ωB97M-V in C-PCM": 56.5}, "energy_without_thermal_terms_by_ωB97M-V_kJ_per_mol": -3.4, "centre": "Si2", "centre's_charge": 0.6, "centre's_neighbours": [{"atoms": "Si2–F5", "group": "F, which leaves", "length_ang": 1.867, "bond_order": 0.34, "charge": -0.7, "hydrogen_bonds_accepted": 0}, {"atoms": "Si2–Si1", "group": "SiH₃", "length_ang": 2.353, "bond_order": 0.94, "charge": 0.35, "angle_from_the_leaving_atom": 85}, {"atoms": "Si2–Si3", "group": "SiH₃", "length_ang": 2.348, "bond_order": 0.95, "charge": 0.36, "angle_from_the_leaving_atom": 85}, {"atoms": "Si2–Si4", "group": "SiH₃", "length_ang": 2.35, "bond_order": 0.95, "charge": 0.36, "angle_from_the_leaving_atom": 85}, {"atoms": "Si2–O9", "group": "OH", "length_ang": 1.853, "bond_order": 0.47, "charge": -0.87, "hydrogen_bonds_accepted": 1, "angle_from_the_leaving_atom": 178}], "other_changing_bonds": [{"atoms": "O6–H21", "length_ang": 1.108, "bond_order": 0.53}, {"atoms": "O6–H25", "length_ang": 1.153, "bond_order": 0.48}, {"atoms": "F7–H25", "length_ang": 1.198, "bond_order": 0.36}, {"atoms": "O9–H21", "length_ang": 1.337, "bond_order": 0.32}]}, {"point": "intermediate 1", "what": "an adduct", "molecules": "Si₄H₁₀OF⁻ + HF + 3 H₂O", "free_energy_at_25_C_kJ_per_mol": {"ωB97M-V": 58.1, "PBE0-D3(BJ)": 61.4, "r²SCAN-D4": 57.1, "LC-ωPBE-D3(BJ)": 62.6, "ωB97M-V in C-PCM": 44.8}, "energy_without_thermal_terms_by_ωB97M-V_kJ_per_mol": -19.6, "centre": "Si2", "centre's_charge": 0.59, "centre's_neighbours": [{"atoms": "Si2–F5", "group": "F, which leaves", "length_ang": 1.844, "bond_order": 0.36, "charge": -0.69, "hydrogen_bonds_accepted": 0}, {"atoms": "Si2–Si1", "group": "SiH₃", "length_ang": 2.351, "bond_order": 0.95, "charge": 0.36, "angle_from_the_leaving_atom": 87}, {"atoms": "Si2–Si3", "group": "SiH₃", "length_ang": 2.352, "bond_order": 0.95, "charge": 0.36, "angle_from_the_leaving_atom": 87}, {"atoms": "Si2–Si4", "group": "SiH₃", "length_ang": 2.348, "bond_order": 0.95, "charge": 0.36, "angle_from_the_leaving_atom": 86}, {"atoms": "Si2–O8", "group": "OH", "length_ang": 1.882, "bond_order": 0.44, "charge": -0.82, "hydrogen_bonds_accepted": 2, "angle_from_the_leaving_atom": 178}]}, {"point": "saddle 2", "what": "Between the two ends of its descents, Si2–F5 breaks.", "unstable_mode_per_cm": "101i", "that_mode_mostly_changes": ["Si2–F5"], "free_energy_at_25_C_kJ_per_mol": {"ωB97M-V": 70.7, "PBE0-D3(BJ)": 69.6, "r²SCAN-D4": 66.2, "LC-ωPBE-D3(BJ)": 74.8, "ωB97M-V in C-PCM": 60.9}, "energy_without_thermal_terms_by_ωB97M-V_kJ_per_mol": -9.2, "centre": "Si2", "centre's_charge": 0.63, "centre's_neighbours": [{"atoms": "Si2–F5", "group": "F, which leaves", "length_ang": 2.153, "bond_order": 0.19, "charge": -0.69, "hydrogen_bonds_accepted": 1}, {"atoms": "Si2–Si1", "group": "SiH₃", "length_ang": 2.346, "bond_order": 0.94, "charge": 0.37, "angle_from_the_leaving_atom": 80}, {"atoms": "Si2–Si3", "group": "SiH₃", "length_ang": 2.349, "bond_order": 0.94, "charge": 0.35, "angle_from_the_leaving_atom": 80}, {"atoms": "Si2–Si4", "group": "SiH₃", "length_ang": 2.388, "bond_order": 0.89, "charge": 0.26, "angle_from_the_leaving_atom": 177}, {"atoms": "Si2–O6", "group": "OH", "length_ang": 1.703, "bond_order": 0.69, "charge": -0.86, "hydrogen_bonds_accepted": 1, "angle_from_the_leaving_atom": 82}]}, {"point": "the products' complex", "molecules": "Si₄H₁₀O + HF₂⁻ + 3 H₂O", "free_energy_at_25_C_kJ_per_mol": {"ωB97M-V": 37.9, "PBE0-D3(BJ)": 29.2, "r²SCAN-D4": 28.3, "LC-ωPBE-D3(BJ)": 36.7, "ωB97M-V in C-PCM": 30.8}, "energy_without_thermal_terms_by_ωB97M-V_kJ_per_mol": -32.0, "centre": "Si2", "centre's_charge": 0.5, "centre's_neighbours": [{"atoms": "Si2–F5", "group": "F, which leaves", "length_ang": 5.396, "bond_order": 0, "charge": -0.64, "hydrogen_bonds_accepted": 3}, {"atoms": "Si2–Si1", "group": "SiH₃", "length_ang": 2.354, "bond_order": 0.95, "charge": 0.36}, {"atoms": "Si2–Si3", "group": "SiH₃", "length_ang": 2.354, "bond_order": 0.96, "charge": 0.36}, {"atoms": "Si2–Si4", "group": "SiH₃", "length_ang": 2.347, "bond_order": 0.97, "charge": 0.39}, {"atoms": "Si2–O9", "group": "OH", "length_ang": 1.674, "bond_order": 0.74, "charge": -0.87, "hydrogen_bonds_accepted": 2}]}], "barrier": {"at_25_C_kJ_per_mol": {"ωB97M-V": 70.7, "PBE0-D3(BJ)": 69.6, "r²SCAN-D4": 66.2, "LC-ωPBE-D3(BJ)": 74.8, "ωB97M-V in C-PCM": 60.9}, "range_over_the_methods_kJ_per_mol": 13.9, "that_range_as_percent_of_ωB97M-V's_barrier": 20, "by_ωB97M-V_it_runs": "from the separate reactants to saddle 2", "its_parts_by_ωB97M-V_kJ_per_mol": {"energy_in_a_vacuum": -84.0, "the_continuum": 74.8, "zero_point_energy": 11.2, "thermal_enthalpy": -8.2, "minus_T_times_entropy": 76.9}, "the_same_rise_by_the_structures'_B3LYP-D4_kJ_per_mol": 77.1}, "rates": [{"celsius": 25, "barrier_by_ωB97M-V_kJ_per_mol": 70.7, "log10_of_the_rate_per_second_with_1_mol_per_L_of_etchant": {"ωB97M-V": 0.4, "PBE0-D3(BJ)": 0.6, "r²SCAN-D4": 1.2, "LC-ωPBE-D3(BJ)": -0.3, "ωB97M-V in C-PCM": 2.1}, "log10_of_the_dilute_rate_constant_from_the_separate_reactants_by_ωB97M-V_L_per_mol_s": 0.4}, {"celsius": 80, "barrier_by_ωB97M-V_kJ_per_mol": 84.0, "log10_of_the_rate_per_second_with_1_mol_per_L_of_etchant": {"ωB97M-V": 0.4, "PBE0-D3(BJ)": 0.6, "r²SCAN-D4": 1.1, "LC-ωPBE-D3(BJ)": -0.2, "ωB97M-V in C-PCM": 1.9}}], "another_path": {"mechanism": "direct: no adduct of the new group was found to lie on the path", "points": ["the reactants' complex", {"point": "saddle 3", "what": "Between the two ends of its descents, Si2–O6 forms, Si2–F5 breaks, H21 moves from O6 to O8 and H22 moves from O8 to F7.", "unstable_mode_per_cm": "744i", "that_mode_mostly_changes": ["O8–H21", "O6–H21", "F7–H22", "O8–H22"], "free_energy_at_25_C_kJ_per_mol": {"ωB97M-V": 75.8, "PBE0-D3(BJ)": 74.9, "r²SCAN-D4": 71.4, "LC-ωPBE-D3(BJ)": 72.1, "ωB97M-V in C-PCM": 73.3}, "energy_without_thermal_terms_by_ωB97M-V_kJ_per_mol": 20.7, "centre": "Si2", "centre's_charge": 0.52, "centre's_neighbours": [{"atoms": "Si2–F5", "group": "F, which leaves", "length_ang": 1.831, "bond_order": 0.37, "charge": -0.62, "hydrogen_bonds_accepted": 2}, {"atoms": "Si2–Si1", "group": "SiH₃", "length_ang": 2.349, "bond_order": 0.96, "charge": 0.39, "angle_from_the_leaving_atom": 92}, {"atoms": "Si2–Si3", "group": "SiH₃", "length_ang": 2.35, "bond_order": 0.97, "charge": 0.38, "angle_from_the_leaving_atom": 92}, {"atoms": "Si2–Si4", "group": "SiH₃", "length_ang": 2.347, "bond_order": 0.96, "charge": 0.38, "angle_from_the_leaving_atom": 93}, {"atoms": "Si2–O6", "group": "OH₂", "length_ang": 2.007, "bond_order": 0.36, "charge": -0.79, "hydrogen_bonds_accepted": 0, "angle_from_the_leaving_atom": 178}], "other_changing_bonds": [{"atoms": "O6–H21", "length_ang": 1.162, "bond_order": 0.47}, {"atoms": "F7–H22", "length_ang": 1.218, "bond_order": 0.34}, {"atoms": "O8–H21", "length_ang": 1.262, "bond_order": 0.38}, {"atoms": "O8–H22", "length_ang": 1.139, "bond_order": 0.5}]}, "the products' complex"], "barrier_at_25_C_kJ_per_mol": {"ωB97M-V": 75.8, "PBE0-D3(BJ)": 74.9, "r²SCAN-D4": 71.4, "LC-ωPBE-D3(BJ)": 72.1, "ωB97M-V in C-PCM": 73.3}}, "other_minima": [{"point": "intermediate 2", "what": "an adduct", "molecules": "Si₄H₉F₂⁻ + 4 H₂O", "free_energy_at_25_C_kJ_per_mol": {"ωB97M-V": 15.2, "PBE0-D3(BJ)": 26.0, "r²SCAN-D4": 19.5, "LC-ωPBE-D3(BJ)": 23.9, "ωB97M-V in C-PCM": 16.8}, "energy_without_thermal_terms_by_ωB97M-V_kJ_per_mol": -60.4, "centre": "Si2", "centre's_charge": 0.57, "centre's_neighbours": [{"atoms": "Si2–F5", "group": "F, which leaves", "length_ang": 1.701, "bond_order": 0.5, "charge": -0.64, "hydrogen_bonds_accepted": 0}, {"atoms": "Si2–Si1", "group": "SiH₃", "length_ang": 2.343, "bond_order": 0.97, "charge": 0.39, "angle_from_the_leaving_atom": 102}, {"atoms": "Si2–Si3", "group": "SiH₃", "length_ang": 2.342, "bond_order": 0.97, "charge": 0.39, "angle_from_the_leaving_atom": 101}, {"atoms": "Si2–Si4", "group": "SiH₃", "length_ang": 2.343, "bond_order": 0.97, "charge": 0.39, "angle_from_the_leaving_atom": 102}, {"atoms": "Si2–F7", "group": "F", "length_ang": 2.28, "bond_order": 0.16, "charge": -0.64, "hydrogen_bonds_accepted": 3, "angle_from_the_leaving_atom": 180}]}], "ways_into_side_wells": [{"from": "the reactants' complex", "to": "intermediate 2", "point": "saddle 4", "what": "Between the two ends of its descents, Si2–F7 forms.", "unstable_mode_per_cm": "40i", "that_mode_mostly_changes": ["Si2–F7"], "free_energy_at_25_C_kJ_per_mol": {"ωB97M-V": 51.5, "PBE0-D3(BJ)": 58.8, "r²SCAN-D4": 51.2, "LC-ωPBE-D3(BJ)": 58.8, "ωB97M-V in C-PCM": 50.4}, "energy_without_thermal_terms_by_ωB97M-V_kJ_per_mol": -32.2, "centre": "Si2", "centre's_charge": 0.55, "centre's_neighbours": [{"atoms": "Si2–F5", "group": "F, which leaves", "length_ang": 1.669, "bond_order": 0.57, "charge": -0.61, "hydrogen_bonds_accepted": 0}, {"atoms": "Si2–Si1", "group": "SiH₃", "length_ang": 2.364, "bond_order": 0.96, "charge": 0.38, "angle_from_the_leaving_atom": 104}, {"atoms": "Si2–Si3", "group": "SiH₃", "length_ang": 2.349, "bond_order": 0.97, "charge": 0.4, "angle_from_the_leaving_atom": 105}, {"atoms": "Si2–Si4", "group": "SiH₃", "length_ang": 2.348, "bond_order": 0.97, "charge": 0.4, "angle_from_the_leaving_atom": 104}, {"atoms": "Si2–F7", "group": "F", "length_ang": 3.136, "bond_order": 0, "charge": -0.67, "hydrogen_bonds_accepted": 3, "angle_from_the_leaving_atom": 148}]}], "net_reaction": {"about": "That bond's reaction with the neutral reagent, between separate molecules in the continuum with no explicit water, each at 1 mol/L but for water, which is pure. Against eight measured equilibria, ωB97M-V's net reactions are 28 kJ/mol (109%) too favourable for the four in which HF replaces a borate's OH, and 6 (47%) off on average for the rest. Against the NBS tables (Wagman et al., J. Phys. Chem. Ref. Data 11, Suppl. 2, 1982), ωB97M-V in SMD hydrates a lone HF 14 kJ/mol (43%) too weakly, and a water 4 kJ/mol (16%) too strongly, which by itself makes the side with HF too high.", "smiles": "F[Si]([SiH3])([SiH3])[SiH3] + O >> F + O[Si]([SiH3])([SiH3])[SiH3]", "free_energy_at_25_C_kJ_per_mol": {"ωB97M-V": 31.5, "PBE0-D3(BJ)": 28.7, "r²SCAN-D4": 32.1, "LC-ωPBE-D3(BJ)": 29.7, "CCSD(T)": 30.8, "ωB97M-V in C-PCM": 28.6}, "energy_without_thermal_terms_by_ωB97M-V_kJ_per_mol": 39.8}, "other_saddles_or_held_points": {"about": "These are the structures' own B3LYP-D4 energies, with no thermal terms, above the reactants' complex. None is on the paths above.", "list": [{"between": ["intermediate 2", "intermediate 1"], "is_a_saddle": true, "energy_kJ_per_mol": 43.6, "changing_bonds_ang": ["Si–O 2.95", "Si–F 3.19", "O–H 1.04", "F–H 1.41"]}]}, "starts_in_the_search": 9619, "series": ["Si–F, with H or SiH₃ on the centre, in which what changes is the number of SiH₃ groups on the centre", "Si(SiH₃)₃–F with each etchant"], "structures_ang": {"the separate cluster": ["F -0.665 1.652 -1.387", "Si -0.177 0.442 -0.370", "Si -0.262 -1.583 -1.567", "Si 2.020 0.928 0.317", "Si -1.659 0.408 1.457", "H 0.639 -1.534 -2.748", "H 0.185 -2.668 -0.656", "H -1.647 -1.870 -2.024", "H 2.937 0.975 -0.852", "H 2.462 -0.149 1.241", "H 2.073 2.232 1.028", "H -1.228 -0.676 2.378", "H -1.630 1.705 2.182", "H -3.047 0.138 1.001"], "the reactants' complex": ["Si -0.915 1.793 -0.317", "Si 0.128 0.757 -2.148", "Si 2.464 0.560 -1.981", "Si -0.935 -1.177 -2.952", "F -0.079 1.862 -3.401", "O -1.656 -1.891 1.254", "F -0.453 -0.944 3.326", "O -1.348 1.458 3.771", "O 0.453 -0.983 -0.258", "O 1.739 -0.363 2.090", "H -1.438 3.133 -0.711", "H -2.061 0.986 0.175", "H 0.037 1.992 0.807", "H 2.913 -0.812 -2.337", "H 2.933 0.860 -0.603", "H 3.131 1.515 -2.909", "H -1.607 -0.895 -4.252", "H -1.967 -1.664 -2.001", "H 0.047 -2.270 -3.176", "H -1.686 -2.856 1.339", "H -0.354 -1.360 0.170", "H -0.890 2.017 3.128", "H -1.007 0.538 3.593", "H 1.011 -0.723 0.516", "H -1.225 -1.564 2.099", "H 1.852 0.597 2.158", "H 0.914 -0.566 2.622"], "saddle 1": ["Si -0.738 2.030 -0.368", "Si -0.336 0.040 -1.557", "Si -2.118 -1.404 -2.058", "Si 1.698 -0.209 -2.709", "F -0.895 1.006 -3.054", "O -1.530 -1.259 1.635", "F -0.953 -0.130 3.614", "O 2.413 0.160 1.096", "O 0.180 -0.963 -0.087", "O 1.397 1.035 3.471", "H 0.132 3.137 -0.865", "H -2.144 2.494 -0.558", "H -0.513 1.939 1.103", "H -2.009 -1.902 -3.460", "H -3.425 -0.690 -1.972", "H -2.227 -2.607 -1.183", "H 2.296 1.116 -3.043", "H 1.485 -0.909 -4.010", "H 2.745 -0.980 -1.976", "H -1.630 -2.207 1.817", "H -0.740 -1.143 0.866", "H 2.077 0.510 1.960", "H 2.662 0.946 0.586", "H 0.990 -0.606 0.350", "H -1.244 -0.719 2.612", "H 1.916 0.723 4.227", "H 0.512 0.592 3.561"], "intermediate 1": ["Si 1.619 -0.204 -2.617", "Si -0.325 0.329 -1.407", "Si -1.779 -1.406 -0.766", "Si -1.060 2.551 -1.212", "F -1.203 0.314 -3.029", "O 1.514 -1.984 1.180", "F 2.258 2.079 0.507", "O 0.560 0.418 0.252", "O -0.024 -1.649 3.434", "O -1.048 0.687 2.414", "H 1.410 -1.415 -3.464", "H 2.819 -0.468 -1.771", "H 1.986 0.898 -3.553", "H -1.570 -1.939 0.609", "H -1.665 -2.562 -1.702", "H -3.197 -0.947 -0.842", "H -2.546 2.612 -1.337", "H -0.705 3.231 0.065", "H -0.514 3.390 -2.319", "H 1.008 -1.952 2.030", "H 2.447 -1.954 1.439", "H 0.961 -0.441 0.537", "H 1.517 1.351 0.396", "H -0.456 -0.806 3.146", "H -0.746 -2.294 3.495", "H -0.796 1.484 2.904", "H -0.464 0.678 1.610"], "saddle 2": ["Si 0.019 -3.037 1.496", "Si 0.534 -0.951 0.557", "Si 0.330 0.871 2.025", "Si 2.903 -1.082 0.289", "F -1.610 -0.790 0.675", "O 0.209 -0.729 -1.101", "F -3.370 -0.116 -2.830", "O -2.863 0.954 -0.730", "O 1.048 1.642 -2.191", "O -1.150 3.005 -1.285", "H -0.774 -2.916 2.751", "H -0.780 -3.845 0.531", "H 1.231 -3.843 1.830", "H -0.473 0.529 3.232", "H 1.650 1.367 2.517", "H -0.334 2.022 1.354", "H 3.373 -2.206 -0.579", "H 3.524 0.154 -0.282", "H 3.562 -1.290 1.616", "H 0.816 0.755 -1.824", "H -0.744 -0.702 -1.284", "H -3.145 0.337 -1.937", "H -2.381 0.301 -0.140", "H 1.878 1.884 -1.751", "H -0.315 2.573 -1.598", "H -2.229 1.698 -0.901", "H -0.911 3.418 -0.441"], "the products' complex": ["Si -2.442 1.500 1.102", "Si -0.263 0.638 1.324", "Si -0.203 -0.871 3.129", "Si 1.265 2.384 1.683", "F -0.112 -1.673 -3.549", "O -1.016 -2.208 -1.120", "F 2.160 -2.011 -3.355", "O -0.213 0.944 -2.732", "O 0.210 -0.110 -0.097", "O 2.810 -0.647 -1.010", "H -2.866 2.147 2.372", "H -3.405 0.411 0.783", "H -2.506 2.510 0.011", "H -0.618 -0.175 4.378", "H 1.167 -1.418 3.324", "H -1.131 -2.011 2.896", "H 2.648 1.857 1.819", "H 1.237 3.351 0.554", "H 0.904 3.103 2.934", "H -0.296 -0.918 -0.415", "H -1.982 -2.121 -1.106", "H -0.214 0.043 -3.122", "H -0.038 0.769 -1.787", "H 1.112 -1.866 -3.460", "H -0.753 -2.066 -2.066", "H 2.622 -1.129 -1.840", "H 1.922 -0.435 -0.651"], "saddle 3": ["Si -1.501 1.751 0.768", "Si -0.008 0.043 0.154", "Si -0.144 -2.013 1.284", "Si 1.365 0.277 -1.734", "F 1.283 0.668 1.292", "O -1.473 -0.621 -1.047", "F -1.421 -0.019 -4.944", "O -2.365 0.667 -2.896", "O 3.690 -0.638 1.606", "O 0.706 0.670 3.982", "H -0.851 2.790 1.610", "H -2.642 1.186 1.542", "H -2.074 2.425 -0.429", "H 1.083 -2.317 2.067", "H -1.295 -2.010 2.230", "H -0.368 -3.131 0.324", "H 1.391 -0.992 -2.513", "H 2.768 0.642 -1.402", "H 0.825 1.332 -2.636", "H -1.354 -1.522 -1.390", "H -1.888 0.008 -1.931", "H -1.898 0.351 -3.886", "H -2.143 1.600 -2.753", "H 2.846 -0.158 1.483", "H 3.415 -1.530 1.867", "H 0.956 0.692 3.036", "H 1.098 -0.151 4.316"], "intermediate 2": ["Si 2.328 -0.918 -0.880", "Si 1.753 1.217 -0.104", "Si 1.243 1.387 2.175", "Si 0.442 2.510 -1.553", "F 3.250 2.023 -0.177", "O -0.761 -2.077 1.373", "F -0.252 0.138 0.002", "O -2.565 1.151 0.893", "O -1.661 -0.971 -2.049", "O -2.343 -3.268 -0.523", "H 1.570 -1.265 -2.111", "H 3.780 -1.011 -1.209", "H 2.038 -1.957 0.144", "H -0.046 2.100 2.385", "H 1.131 0.044 2.804", "H 2.293 2.141 2.919", "H 1.228 3.622 -2.161", "H -0.709 3.121 -0.836", "H -0.096 1.685 -2.667", "H 0.078 -2.551 1.474", "H -0.524 -1.246 0.891", "H -2.331 1.788 1.585", "H -1.697 0.813 0.572", "H -1.121 -0.531 -1.358", "H -1.970 -1.792 -1.610", "H -3.256 -3.251 -0.199", "H -1.801 -2.902 0.220"], "saddle 4": ["Si 2.831 -1.623 -1.539", "Si 2.117 0.290 -0.348", "Si 1.107 -0.303 1.688", "Si 1.026 1.865 -1.707", "F 3.539 1.050 0.084", "O -2.637 -1.436 1.026", "F -1.015 0.201 -0.210", "O -1.950 2.323 0.967", "O -0.401 -1.639 -1.942", "O -3.590 0.711 2.577", "H 2.588 -1.510 -3.000", "H 4.303 -1.741 -1.333", "H 2.205 -2.869 -1.029", "H 0.297 0.780 2.295", "H 0.318 -1.552 1.573", "H 2.228 -0.589 2.635", "H 0.300 2.888 -0.915", "H 0.113 1.238 -2.691", "H 2.091 2.574 -2.475", "H -2.076 -2.056 1.516", "H -1.995 -0.836 0.554", "H -2.438 2.829 0.301", "H -1.568 1.544 0.472", "H -0.656 -0.937 -1.286", "H -0.331 -2.450 -1.419", "H -3.072 1.379 2.073", "H -3.334 -0.129 2.133"]}, "run_times": ["search by a learned potential (OrbMol-v2) plus a model of solvation (27 atoms): 679 s on 32 vCPUs (AMD EPYC).", "convergence of saddles, with the descents to their ends, by B3LYP-D4 in C-PCM water, in PySCF, 9 runs (27 atoms): 458 to 870 s each on 8 vCPUs (AMD EPYC, Intel Xeon).", "relaxation of the lowest candidates by B3LYP-D4 in C-PCM water, in PySCF, 4 runs (27 atoms): 386 to 511 s each on 8 vCPUs (AMD EPYC, Intel Xeon).", "vibrations by B3LYP-D4 in C-PCM water, in PySCF, 10 runs (14 to 27 atoms): 125 to 1,035 s each on 16 vCPUs (AMD EPYC, Intel Xeon).", "def2-TZVPD single points in PySCF, in four functionals in SMD water, and in ωB97M-V also in C-PCM and a vacuum, 14 runs (2 to 27 atoms): 11 to 1,172 s each on 4 vCPUs (AMD EPYC, Intel Xeon).", "search by a learned potential (OrbMol-v2) plus a model of solvation, 4 runs (13 to 15 atoms): 19 to 417 s each on 16 vCPUs (AMD EPYC).", "relaxation of the lowest candidates by B3LYP-D4 in C-PCM water, in PySCF, 5 runs (2 to 15 atoms): 12 to 125 s each on 4 vCPUs (AMD EPYC).", "vibrations by B3LYP-D4 in C-PCM water, in PySCF, 3 runs (2 to 13 atoms): 7 to 176 s each on 4 vCPUs (AMD EPYC).", "search by a learned potential (OrbMol-v2) plus a model of solvation, 2 runs (2 to 3 atoms): 10 to 11 s each on 4 vCPUs (AMD EPYC)."]}